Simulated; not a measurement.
{"material": "amorphous Sb₂₇As₁₇Si₁₂Se₄₄", "nominal_atomic_percent": {"As": 17.0, "Sb": 27.0, "Se": 44.0, "Si": 12.0}, "how_its_cells_were_made": "A learned potential (a NEP) cooled 6 melts of about 100 atoms (starting temperature 1200 K) at 0.7 K/ps, under 0.3 GPa, and another, PET-MAD, annealed them. VASP, in r²SCAN+rVV10 without spin, then relaxed each glass's atoms and volume at 0 K. The melts were cooled under a load, which was chosen to bring six trial glasses near their measured densities. So fast a quench leaves more disorder than a real glass has, and the composition may really crystallise or unmix.", "cell": "Number 6 of 6. One cell's values scatter about the glass's.", "atoms_in_the_cell": {"As": 17, "Sb": 27, "Se": 44, "Si": 12}, "structure": {"method": "A learned potential's quench, last relaxed in r²SCAN+rVV10 by our DFT code.", "cubic_cell_side_angstrom": 14.402, "positions_angstrom": {"As": [[0.94, 9.18, 6.8], [13.39, 14.07, 11.58], [4.95, 1.37, 13.88], [12.6, 1.96, 12.11], [3.53, 8.54, 5.84], [5.5, 3.66, 13.12], [9.99, 12.19, 11.22], [1.25, 4.04, 13.38], [14.14, 5.7, 8.11], [1.67, 7.21, 8.09], [7.79, 3.56, 14.09], [4.39, 2.27, 1.68], [14.2, 2.16, 14.06], [2.39, 12.56, 5.79], [13.94, 4.73, 10.38], [3.76, 12.49, 7.81], [1.89, 4.31, 11.03]], "Sb": [[10.79, 5.83, 6.39], [13.32, 4.17, 1.26], [4.25, 8.91, 13.35], [12.79, 6.62, 12.02], [3.1, 4.46, 0.93], [11.81, 12.76, 13.34], [7.54, 0.94, 0.09], [1.09, 3.69, 6.87], [12.41, 8.31, 6.52], [6.07, 3.12, 10.51], [13.28, 11.53, 8.6], [1.21, 8.2, 10.53], [7.43, 4.48, 2.2], [0.23, 6.37, 14.21], [6.15, 13.81, 8.16], [11.55, 13.61, 9.66], [13.96, 1.98, 8.65], [2.19, 14.13, 9.24], [8.68, 0.72, 11.8], [2.31, 0.63, 2.06], [5.86, 9.97, 7.85], [3.42, 10.64, 4.12], [5.91, 9.44, 2.68], [1.29, 12.0, 11.05], [2.93, 0.63, 4.93], [11.98, 11.18, 6.01], [11.55, 2.62, 7.0]], "Se": [[10.06, 4.75, 2.27], [5.64, 6.14, 7.99], [9.58, 5.7, 8.68], [6.38, 11.48, 5.7], [2.79, 13.56, 12.57], [8.63, 3.09, 10.72], [12.87, 10.39, 12.84], [12.78, 2.99, 4.72], [14.38, 13.14, 0.43], [0.27, 14.13, 7.44], [4.67, 7.71, 1.22], [2.95, 6.41, 11.5], [8.44, 6.23, 5.33], [5.56, 11.14, 13.59], [8.13, 7.1, 0.18], [8.9, 12.86, 3.53], [9.66, 11.51, 7.11], [14.06, 13.74, 4.12], [12.16, 11.06, 2.35], [4.71, 4.03, 4.72], [10.69, 1.34, 13.46], [2.48, 6.84, 4.47], [8.96, 10.9, 0.39], [2.95, 10.06, 10.13], [1.15, 3.92, 2.66], [11.01, 0.21, 6.1], [3.34, 3.37, 8.24], [2.12, 10.21, 14.1], [11.46, 8.01, 0.8], [5.84, 7.9, 4.66], [1.06, 10.09, 3.25], [8.07, 8.71, 8.33], [9.58, 8.62, 11.87], [8.09, 2.38, 3.6], [11.04, 4.9, 13.1], [6.89, 2.74, 7.11], [6.68, 11.7, 9.6], [11.45, 0.55, 2.22], [5.58, 0.54, 10.53], [4.02, 13.04, 1.65], [12.05, 9.3, 9.43], [5.47, 0.24, 4.59], [13.09, 7.42, 4.13], [9.29, 9.4, 3.96]], "Si": [[12.99, 13.22, 2.14], [5.1, 4.15, 6.98], [12.31, 0.79, 4.32], [7.84, 6.63, 7.5], [9.6, 8.81, 14.12], [10.2, 6.11, 0.45], [9.89, 11.08, 2.51], [0.73, 8.28, 4.64], [6.26, 2.33, 4.93], [8.57, 11.26, 5.15], [3.51, 12.02, 14.07], [11.19, 10.2, 11.33]]}}, "density": {"method": "The volume that VASP's r²SCAN+rVV10 gave after the learned potential's quench.", "known_error": "It was about 4% under the measured density in 32 chalcogenide glasses and films.", "g_per_cm3": 4.65}, "thermal_conductivity": {"method": "Calculated by the harmonic theory of Allen and Feldman, in r²SCAN+rVV10 without spin, by our plane-wave PAW DFT code. That relaxed the cell's atoms again at its volume, to 0.003 eV/Å, and found its force constants by perturbation theory, at 300 eV and Γ. They were interpolated to 4×4×4 wavevectors. The long-ranged forces of the Born charges are left out in this cell, and the levels there are smeared by 0.05 eV. A mode's diffusivity sums its couplings to the others by the heat flux, and we gave that sum's delta function a Gaussian's standard deviation of 0.41 meV, which is four spacings of the lower half of the modes. The modes have Bose–Einstein statistics, and the structure is frozen at every temperature. Anharmonicity, the long free paths of sound waves, any electrons' heat and a film's interfaces are left out.", "known_error": "It usually reads low, and it failed its check on changes. For about 35 chalcogenide glasses and films at room temperature, it gave a median of about 0.75 of the measured value, and 0.6 to 1.15 for eight in ten. Most bulk selenides read about 0.7, as did Ge₂Sb₂Te₅, the best-measured film, while one laboratory's films and two Te-rich glasses mostly read high. It followed the changes among bulk Ge–Ga–Se glasses, but among like tellurides it did worse than assuming none. Other temperatures are unchecked, and many such glasses soften or crystallise below 600 K.", "at_300_k_w_per_m_k": 0.138, "along_x_y_and_z_at_300_k_w_per_m_k": [0.132, 0.148, 0.133], "by_temperature_w_per_m_k": {"100 K": 0.127, "150 K": 0.133, "200 K": 0.136, "250 K": 0.137, "300 K": 0.138, "400 K": 0.139, "500 K": 0.139, "600 K": 0.139}, "notes_on_the_results": {"cautions": ["Its response to a field was very uneven, or off by over 10% by the program's estimate, so it was run again without the field."]}}, "run_times": ["r²SCAN+rVV10 relaxation, perturbation theory with a field and Allen–Feldman sums in our DFT code (100 atoms): 1,006 s on 16 vCPUs (AMD EPYC).", "r²SCAN+rVV10 relaxation, perturbation theory and Allen–Feldman sums in our DFT code (100 atoms): 856 s on 16 vCPUs (AMD EPYC)."]}